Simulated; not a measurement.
{"formula": "BAs", "space_group": "F-43m", "property": "a dopant's or impurity's charge states, levels and formation energy", "of": {"defect": "Ca on B's site"}, "series": ["Guests on B's site in BAs (F-43m)", "Ca on B's site in different crystals"], "results": {"r²SCAN": {"method": {"name": "r²SCAN supercell at one k-point, searched from several starting structures in PBEsol, corrected for its size, and set against HSE06's band edges, with the energies of the states that are stable or nearly so from a larger supercell of 128 atoms at four k-points", "program": "VASP 6.6.1 for the supercells and the alignment of the band edges, and our DFT code for the host's permittivities, gap in HSE06 and competing phases, with our own scripts for the search, the relaxations and the size correction", "known_error": "As it's run here, 23 levels of single acceptors were 0.20 eV from measured ones on average, or 48% of their mean depth, and mostly too deep. It gave no value for 1 more, which may be the harder ones. The tests of the method as it's run here weren't blind: the calculation, and our rules for which values count, were refined after results on those cases had been seen, though nothing was fitted to them. With earlier builds and no larger supercell, a blind test missed our pass mark on 15 acceptors, whose depths were 0.20 eV from measured ones on average (75% of the mean depth), and mostly too large. Formation energies were checked only for 8 interstitial 3d metals in Si, and were 0.43 eV (16%) from measured ones on average, and mostly too low.", "formation_energies": "They are VASP's, all lowered by 0.12 eV, which is our DFT code's difference from it on single points at a charge of −1, each with its own elements. That is because VASP's PAW files here are lighter."}, "values": {"host_band_gap_in_HSE06_eV": 1.83, "stable_charges": [1, 0, -1], "transition_levels": [{"charges": "+1/0", "above_valence_band_eV": 0.37, "below_conduction_band_eV": 1.46}, {"charges": "0/-1", "above_valence_band_eV": 0.82, "below_conduction_band_eV": 1.01}], "formation_energy_with_fermi_level_at_valence_band_top_eV": {"+1": 6.67, "0": 7.05, "-1": 7.87}, "formation_energy_with_fermi_level_in_mid_gap_eV": 6.95, "growth_for_these_energies": {"favours_the_defect": "most", "chemical_potentials_from_elements_at_0_K_eV": {"Ca": -2.67, "B": -0.24}, "in_equilibrium_with": ["the phases into which the crystal would decompose, in its place", "elemental As", "solid B₆As from the Materials Project", "solid CaAs₃ from the Materials Project"]}, "unpaired_electrons": {"+1": 0, "0": 1, "-1": 0}, "capture_of_a_carrier": {"check_of_the_relaxation_energy": {"method": "r²SCAN in VASP, on its own structures, corrected for each cell's size", "in_the_first_supercell_at_one_k_point_eV": 0.25, "in_128_atoms_with_four_k_points_eV": 0.24}, "charge_before": 0, "captures": "electron", "zero_phonon_line_eV": 1.01, "relaxation_energy_eV": 0.25, "mean_phonon_energy_meV": 33, "huang_rhys_factor": null, "classical_barrier_to_nonradiative_capture_eV": 0.59, "emission_peak_if_radiative_eV": 0.76, "emission_width_at_300_K_eV": 0.28}}, "bader_charges": {"method": "Bader's partition of r²SCAN's density in our DFT code, on VASP's structures and spins, in units of e. They are usually much smaller than formal charges.", "by_the_cell's_charge": {"+1": {"guest": 1.24, "atom_that_it_replaces": 0.21, "nearest_neighbours": [{"element": "B", "count": 4, "mean_charge": 0.12, "in_the_perfect_crystal": 0.21}, {"element": "As", "count": 4, "mean_charge": -0.43, "in_the_perfect_crystal": -0.21}]}, "0": {"guest": 1.24, "atom_that_it_replaces": 0.21, "nearest_neighbours": [{"element": "B", "count": 4, "mean_charge": 0.12, "in_the_perfect_crystal": 0.21}, {"element": "As", "count": 4, "mean_charge": -0.46, "in_the_perfect_crystal": -0.21}]}, "−1": {"guest": 1.24, "atom_that_it_replaces": 0.21, "nearest_neighbours": [{"element": "B", "count": 2, "mean_charge": 0.04, "in_the_perfect_crystal": 0.21}, {"element": "As", "count": 4, "mean_charge": -0.46, "in_the_perfect_crystal": -0.21}]}}}, "second_code": {"method": "Our DFT code repeated the stable states in r²SCAN as single points on VASP's structures and spins, with its own PAW files and its own energies of the elements. It then searched each for a lower electronic state, with the spin free and the atoms held. The structures, the band edges, any change in a larger supercell and any hydrogen-like estimate are taken from the first calculation, so those aren't checked.", "levels_above_valence_band": {"(+1/0)": {"VASP_eV": 0.37, "dft_eV": 0.38, "difference_as_percent_of_the_gap": 0.3}, "(0/−1)": {"VASP_eV": 0.82, "dft_eV": 0.81, "difference_as_percent_of_the_gap": -0.8}}, "formation_energy_from_the_elements_in_mid_gap": {"VASP_eV": 4.65, "dft_eV": 4.53, "difference_as_percent": -2.7}, "search_by_charge": {"+1": "It found no state more than 0.05 eV lower.", "0": "It found no state more than 0.05 eV lower.", "−1": "It found no state more than 0.05 eV lower."}}, "g0w0": {"method": "Our DFT code ran G₀W₀ from r²SCAN, without spin–orbit coupling, on the host's own cell, with a k-mesh of 5×5×5, and on the defect's closed shells, with the supercell's 54 sites and one k-point. A closed shell's quasiparticle gives the level with the atoms held, and our own code corrects that for the cell's size, taking its charge as a point. VASP's energy of the relaxation that follows is added where an electron leaves, and subtracted where one arrives. A level that takes several electrons at once is the mean of its steps. These levels weren't converged in the cell's size or checked against measurements, and a d or f level can depend strongly on the functional from which G₀W₀ starts.", "host's_gap_eV": 2.01, "levels": {"(+1/0)": {"r²SCAN's_level_as_percent_of_HSE06's_gap": 20, "G₀W₀'s_level_above_its_valence_band_eV": 0.48, "as_percent_of_its_gap": 24, "steps": [{"from_charge": 1, "to_charge": 0, "G₀W₀'s_level_with_the_atoms_held_eV": 1.13, "r²SCAN's_relaxation_energy_eV": 0.17, "change_in_a_larger_supercell_eV": -0.47}]}, "(0/−1)": {"r²SCAN's_level_as_percent_of_HSE06's_gap": 45, "G₀W₀'s_level_above_its_valence_band_eV": 0.86, "as_percent_of_its_gap": 43, "steps": [{"from_charge": -1, "to_charge": 0, "G₀W₀'s_level_with_the_atoms_held_eV": 0.99, "r²SCAN's_relaxation_energy_eV": 0.36, "change_in_a_larger_supercell_eV": -0.5}]}}}}, "HSE06": {"method": {"name": "HSE06 supercell at one k-point, with the atoms relaxed from where r²SCAN left them after a search in PBEsol, and corrected for its size, with r²SCAN's changes of energy in a larger supercell of 128 atoms at four k-points", "program": "Our DFT code, after the semilocal runs in VASP 6.6.1, with our own scripts for the search, the relaxations and the size correction", "known_error": "As it's run here, 22 levels of single acceptors were 0.12 eV from measured ones on average, or 29% of their mean depth. It gave no value for 2 more, which may be the harder ones. The tests of the method as it's run here weren't blind: the calculation, and our rules for which values count, were refined after results on those cases had been seen, though nothing was fitted to them."}, "values": {"host_band_gap_eV": 1.83, "stable_charges": [1, 0, -1], "transition_levels": [{"charges": "+1/0", "above_valence_band_eV": 0.32, "below_conduction_band_eV": 1.51}, {"charges": "0/-1", "above_valence_band_eV": 0.7, "below_conduction_band_eV": 1.12}], "capture_of_a_carrier": {"check_of_the_relaxation_energy": {"method": "r²SCAN in VASP, on its own structures, corrected for each cell's size", "in_the_first_supercell_at_one_k_point_eV": 0.25, "in_128_atoms_with_four_k_points_eV": 0.24}, "charge_before": 0, "captures": "electron", "zero_phonon_line_eV": 1.12, "relaxation_energy_eV": 0.27, "mean_phonon_energy_meV": 32, "huang_rhys_factor": null, "classical_barrier_to_nonradiative_capture_eV": 0.66, "emission_peak_if_radiative_eV": 0.85, "emission_width_at_300_K_eV": 0.3}}}, "DD-RSH-CAM": {"method": {"name": "DD-RSH-CAM supercell at one k-point, with the atoms relaxed from where r²SCAN left them after a search in PBEsol, and corrected for its size, with r²SCAN's changes of energy in a larger supercell of 128 atoms at four k-points", "program": "Our DFT code, after the semilocal runs in VASP 6.6.1, with our own scripts for the search, the relaxations and the size correction", "known_error": "As it's run here, 20 levels of single acceptors were 0.53 eV from measured ones on average, or 122% of their mean depth, and mostly too deep. We count that as a miss. It gave no value for 4 more, which may be the harder ones. The tests of the method as it's run here weren't blind: the calculation, and our rules for which values count, were refined after results on those cases had been seen, though nothing was fitted to them."}, "values": {"host_band_gap_eV": 1.79, "stable_charges": [1, 0, -1], "transition_levels": [{"charges": "+1/0", "above_valence_band_eV": 0.33, "below_conduction_band_eV": 1.47}, {"charges": "0/-1", "above_valence_band_eV": 0.75, "below_conduction_band_eV": 1.05}], "capture_of_a_carrier": {"check_of_the_relaxation_energy": {"method": "r²SCAN in VASP, on its own structures, corrected for each cell's size", "in_the_first_supercell_at_one_k_point_eV": 0.25, "in_128_atoms_with_four_k_points_eV": 0.24}, "charge_before": 0, "captures": "electron", "zero_phonon_line_eV": 1.05, "relaxation_energy_eV": 0.22, "mean_phonon_energy_meV": 33, "huang_rhys_factor": null, "classical_barrier_to_nonradiative_capture_eV": 0.8, "emission_peak_if_radiative_eV": 0.83, "emission_width_at_300_K_eV": 0.27}}}}, "agreement": "The functionals r²SCAN, HSE06 and DD-RSH-CAM agree that this defect can turn positive (a donor level) or negative (an acceptor level), and that it is stable at a charge of +1, 0 and −1. A level counts here however deep it is, and needn't dope the crystal. Of the levels that can be compared, (0/−1) differs most: r²SCAN, HSE06 and DD-RSH-CAM put it 45%, 38% and 42% of the way up their gaps, and differ by 7% of the gap. These results aren't independent: the hybrids start from r²SCAN's structures and spins, or from each other's, and try no other charge, and r²SCAN takes HSE06's band edges.", "formation_energy_from_the_elements_in_mid_gap": {"about": "The guest comes from its element at 0 K, and any atom that it replaces returns to its own, so no compound limits their chemical potentials. The Fermi level is in the middle of HSE06's gap, and each method has its own lowest charge there. The elements have r²SCAN's structures and magnetic orders in each method, but for weak moments and moves worth under 0.05 eV, and any change that r²SCAN found in a larger supercell is added in each. Unless it's noted otherwise, the r²SCAN and rev-vdW-DF2 values are VASP's, shifted by our DFT code's difference from it on single points in r²SCAN. The HSE06 value comes from the same code and supercells as its levels, with no dispersion forces. The rev-vdW-DF2 value comes from single points in VASP on r²SCAN's structures and spins, at each charge within 0.5 eV of the lowest in r²SCAN. HSE06's and rev-vdW-DF2's formation energies haven't been checked against measurements.", "r²SCAN": {"program": "VASP, shifted towards our DFT code", "charge": -1, "energy_eV": 4.53}, "HSE06": {"program": "our DFT code", "charge": -1, "energy_eV": 4.72, "by_charge_with_fermi_level_at_valence_band_top_eV": {"+1": 4.62, "0": 4.93, "−1": 5.64}}, "rev-vdW-DF2": {"program": "VASP, shifted towards our DFT code", "charge": -1, "energy_eV": 4.18}, "agreement": {"on_the_sign": "they agree", "spread_eV": 0.54, "spread_as_percent_of_the_mean_size": 12}}, "explaining_quantities": {"about": "These are for the first supercell, and the charges that came out stable, except those whose energy is only an estimate. Each functional relaxes from the last one's structure, and stops once it's predicted to gain under 8 meV more (16 in r²SCAN, after its first step), so distances may be a few hundredths of an Å off its own minimum, or still the last one's. One k-point can split bonds that should be equal, by as much as 6% for a soft centre in a narrow gap, and so a splitting of that size doesn't show a real distortion. A guest's move off its site may be false too. Orbitals are Kohn–Sham ones at the supercell's one k-point, which misses the band edges, and count from that functional's own valence-band top with no correction for the cell's charge, so they aren't transition levels. The nearest atoms needn't all be bonded.", "host_band_edges_on_r²SCAN's_structure_with_the_mean_potentials_aligned": {"r²SCAN": {"valence_band_top_eV": 0.0, "conduction_band_bottom_eV": 1.37}, "HSE06": {"valence_band_top_eV": -0.3, "conduction_band_bottom_eV": 1.52}}, "host_static_permittivity_in_r²SCAN_principal_values": [9.4, 9.4, 9.4], "r²SCAN": {"moments_and_shares": "within VASP's atomic spheres", "nearest_atoms_of_the_replaced_atom_Å": {"As": [2.07, 2.07, 2.08, 2.08]}, "by_charge": {"+1": {"nearest_atoms_Å": {"As": [2.44, 2.44, 2.7, 2.7], "B": [2.87, 2.87, 2.87, 2.88]}, "guest_off_its_site_Å": 0.94, "largest_move_of_a_host_atom_Å": 0.74, "the_cell's_moment_μB": 0, "highest_filled_orbital": {"eV": -0.34, "percent_on_the_guest": 10}, "lowest_empty_orbital": {"eV": 0.9, "percent_on_the_guest": 4}}, "0": {"nearest_atoms_Å": {"As": [2.47, 2.47, 2.69, 2.69], "B": [2.88, 2.89, 2.89, 2.89]}, "guest_off_its_site_Å": 0.92, "largest_move_of_a_host_atom_Å": 0.78, "the_cell's_moment_μB": 1, "moment_on_the_guest_μB": 0.02, "highest_filled_orbital": {"eV": 0.57, "percent_on_the_guest": 4}, "lowest_empty_orbital": {"eV": 1.1, "percent_on_the_guest": 5}}, "-1": {"nearest_atoms_Å": {"As": [2.45, 2.48, 2.59, 2.68], "B": [2.72, 2.87]}, "guest_off_its_site_Å": 0.85, "largest_move_of_a_host_atom_Å": 1.1, "the_cell's_moment_μB": 0, "highest_filled_orbital": {"eV": 0.51, "percent_on_the_guest": 6}, "lowest_empty_orbital": {"eV": 1.98, "percent_on_the_guest": 2}}}}, "HSE06": {"moments_and_shares": "Hirshfeld's and Voronoi's, in our DFT code", "nearest_atoms_of_the_replaced_atom_Å": {"As": [2.07, 2.07, 2.08, 2.08]}, "by_charge": {"+1": {"nearest_atoms_Å": {"As": [2.45, 2.45, 2.7, 2.71], "B": [2.86, 2.87, 2.87, 2.87]}, "guest_off_its_site_Å": 0.94, "largest_move_of_a_host_atom_Å": 0.75, "the_cell's_moment_μB": 0, "highest_filled_orbital": {"eV": -0.32, "percent_on_the_guest": 9}, "lowest_empty_orbital": {"eV": 1.35, "percent_on_the_guest": 4}}, "0": {"nearest_atoms_Å": {"As": [2.48, 2.48, 2.7, 2.7], "B": [2.89, 2.89, 2.89, 2.89]}, "guest_off_its_site_Å": 0.92, "largest_move_of_a_host_atom_Å": 0.79, "the_cell's_moment_μB": 1, "moment_on_the_guest_μB": 0.03, "highest_filled_orbital": {"eV": 0.59, "percent_on_the_guest": 3}, "lowest_empty_orbital": {"eV": 1.49, "percent_on_the_guest": 4}}, "-1": {"nearest_atoms_Å": {"As": [2.45, 2.49, 2.6, 2.68], "B": [2.73, 2.86]}, "guest_off_its_site_Å": 0.85, "largest_move_of_a_host_atom_Å": 1.11, "the_cell's_moment_μB": 0, "highest_filled_orbital": {"eV": 0.49, "percent_on_the_guest": 5}, "lowest_empty_orbital": {"eV": 2.46, "percent_on_the_guest": 1}}}}, "DD-RSH-CAM": {"moments_and_shares": "Hirshfeld's and Voronoi's, in our DFT code", "nearest_atoms_of_the_replaced_atom_Å": {"As": [2.07, 2.07, 2.08, 2.08]}, "by_charge": {"+1": {"nearest_atoms_Å": {"As": [2.45, 2.45, 2.7, 2.71, 3.06, 3.06], "B": [2.86, 2.86, 2.86, 2.87]}, "guest_off_its_site_Å": 0.95, "largest_move_of_a_host_atom_Å": 0.76, "the_cell's_moment_μB": 0, "highest_filled_orbital": {"eV": -0.32, "percent_on_the_guest": 9}, "lowest_empty_orbital": {"eV": 1.4, "percent_on_the_guest": 3}}, "0": {"nearest_atoms_Å": {"As": [2.49, 2.49, 2.7, 2.7], "B": [2.88, 2.88, 2.88, 2.88]}, "guest_off_its_site_Å": 0.93, "largest_move_of_a_host_atom_Å": 0.81, "the_cell's_moment_μB": 1, "moment_on_the_guest_μB": 0.03, "highest_filled_orbital": {"eV": 0.55, "percent_on_the_guest": 3}, "lowest_empty_orbital": {"eV": 1.53, "percent_on_the_guest": 4}}, "-1": {"nearest_atoms_Å": {"As": [2.46, 2.49, 2.61, 2.68], "B": [2.72, 2.85]}, "guest_off_its_site_Å": 0.86, "largest_move_of_a_host_atom_Å": 1.13, "the_cell's_moment_μB": 0, "highest_filled_orbital": {"eV": 0.47, "percent_on_the_guest": 5}, "lowest_empty_orbital": {"eV": 2.42, "percent_on_the_guest": 1}}}}}, "structure": {"host": {"relaxed_in": "r²SCAN", "relaxed_by": "our DFT code", "cell": {"a": 4.784}, "sites": [["B", "4a", 0, 0, 0], ["As", "4c", 0.25, 0.25, 0.25]], "starting_structure": "a measured one from the Crystallography Open Database"}, "defect_in_r²SCAN": {"supercell_vectors_Å": [[-7.177, 0.0, 7.177], [0.0, 7.177, 7.177], [-7.177, 7.177, 0.0]], "the_16_nearest_atoms_from_the_guest_by_charge_Å": {"+1": [["As", 1.69, 1.69, 0.5], ["As", -1.68, -1.69, 0.5], ["As", 1.19, -1.19, -2.12], ["As", -1.18, 1.18, -2.12], ["B", -2.47, -0.04, 1.46], ["B", 0.04, 2.47, 1.46], ["B", 2.47, 0.03, 1.46], ["B", -0.04, -2.48, 1.46], ["As", -1.16, 1.16, 2.59], ["As", 1.17, -1.17, 2.58], ["B", -2.39, 2.38, -0.97], ["B", 2.39, -2.39, -0.97], ["B", 2.46, 2.45, -1.13], ["B", -2.45, -2.46, -1.13], ["As", -1.19, 3.59, 0.22], ["As", -3.6, 1.19, 0.22]], "0": [["As", -1.69, -1.7, 0.6], ["As", 1.7, 1.7, 0.61], ["As", -1.19, 1.18, -2.1], ["As", 1.19, -1.19, -2.1], ["B", -2.46, -0.01, 1.5], ["B", 2.46, 0.01, 1.5], ["B", 0.01, 2.46, 1.5], ["B", -0.01, -2.47, 1.5], ["As", -1.18, 1.18, 2.63], ["As", 1.18, -1.18, 2.63], ["B", -2.39, 2.39, -0.95], ["B", 2.39, -2.39, -0.95], ["B", 2.44, 2.44, -1.07], ["B", -2.44, -2.44, -1.07], ["As", -1.19, 3.59, 0.25], ["As", -3.59, 1.19, 0.25]], "-1": [["As", 1.67, 1.44, 1.07], ["As", -1.58, -1.83, 0.53], ["As", -1.4, 0.82, -2.02], ["As", 1.03, -1.56, -1.92], ["B", -0.19, 2.07, 1.75], ["B", 2.26, -0.43, 1.71], ["B", -2.6, -0.43, 1.66], ["B", 2.23, 2.02, -0.81], ["As", -1.37, 0.78, 2.84], ["B", -0.21, -2.84, 1.66], ["B", -2.56, 2.0, -0.78], ["As", 0.99, -1.6, 2.82], ["As", -1.36, 3.19, 0.45], ["B", 2.22, -2.78, -0.77], ["B", -0.2, 2.0, -3.15], ["As", 3.41, -1.59, 0.45]]}}}, "notes": {"on all the methods": ["Charges from +1 to −1 were calculated, in a supercell of 54 atoms whose images lie 10.1 Å apart. There, at one mean-value k-point, away from Γ, VASP relaxed 41 defect structures with PBEsol, and then, with r²SCAN, the best at each charge that the defect held. A relaxation stops, often at its first step in the second functional, once it is predicted to gain under 4 meV more in the first or 8 meV in the second (16 after its first step), and that gain is counted. One that runs out of steps may have up to 50 meV left. The size correction (after Kumagai and Oba) uses a static permittivity of 9.4. Of the structures in PBEsol, 28 began from random distortions, at charges of +1, 0 and −1. Where PBEsol left other forms near the best there, the lowest few were relaxed in r²SCAN too. Last, one in PBEsol began from the best structure of a nearby charge. That stage, with its finds carried to nearby charges, lowered the first supercell's own state by 0.08 eV at −1.", "This Ca has no valence electron left to give once the defect's charge is −1, so at +1 the further holes are on the host's atoms.", "At a charge of +1 the larger supercell changed the energy by far more than is usual, so the two cells may have relaxed to different structures, and the energies and levels there are less sure.", "Only the nearest neighbours are listed, so longer bonds may be left out.", "Every value leaves out spin–orbit coupling, which in r²SCAN narrows the host's gap by 0.07 eV (5%).", "The host was relaxed with its symmetry kept. On a coarser k-mesh that both codes took, VASP's gap with the supercell's PAW files differs from our DFT code's in HSE06 by +0.004 eV (+0.2%), and in DD-RSH-CAM by +0.047 eV (+2.6%). The conduction-band bottom is set by our DFT code's gap, so depths below it from VASP's cells would change by as much against VASP's own.", "DD-RSH-CAM's share of exact exchange comes from the electronic permittivity in r²SCAN, and wasn't made self-consistent. Fitted to the screening in the random-phase approximation on r²SCAN's bands, its inverse range is 1.37 Å⁻¹.", "The search can still miss a lower structure. In 91 settled defects of a random sample, twelve further random starting structures at each charge that they held lowered the least energy at some Fermi level by over 0.1 eV in 11, in r²SCAN's first supercell. The median of those falls was 0.4 eV (17% of the gap), and the largest 1.9 eV. Counting unstable charges too, 27 of 424 states fell by over 0.1 eV. This record's values include no such further random structures.", "At a charge of −1, the stage with random starts replaced the search's earlier state, for a gain of under 0.5 eV. That earlier state didn't go on to any larger supercell or hybrid, where it could be the lower. ", "To scale any error here, 0.1 eV is 5.5% of this crystal's gap in HSE06. The tests and other runs of ours that the methods' notes cite mostly used earlier builds of the programs."], "on r²SCAN": ["Aligned by the mean electrostatic potential, HSE06's valence-band top lies 0.30 eV below r²SCAN's, and its conduction-band bottom 0.15 eV above r²SCAN's, whose gap is 1.37 eV with the supercell's settings. Unless it is said below, a deep level stays put while those edges move, so its depth changes by that edge's shift.", "With r²SCAN, VASP also relaxed the states that are stable or nearly so in a larger supercell, of 128 atoms whose images lie 13.5 Å apart, and corrected them likewise. That changed their energies by +0.87 eV at +1, +0.40 eV at 0 and −0.10 eV at −1. In that cell they and the perfect crystal were last relaxed with four k-points in place of one, which by itself changed their energies by up to 0.14 eV. The results include those changes, while the structures and the relaxation that follows a capture are the first cell's. Any other charge takes the change of the nearest one that was repeated. Counting from the valence-band top, the first cell alone gave (+1/0) at 0.85 eV; (0/−1) at 1.32 eV. A still larger cell might move (+1/0), (0/−1) and the formation energy by up to as much again, either way.", "At a charge of −1, it has 4 As at 2.45 to 2.68 Å and 2 B at 2.72 to 2.87 Å, where B had 4 As at 2.07 Å, and lies 0.9 Å off the site, and one As atom has moved 1.1 Å away from the defect's site, and two As have formed a bond of 2.59 Å. At a charge of 0, with one unpaired electron and 65% of the atoms' spin on two As and two B, it has 4 As at 2.47 to 2.69 Å and 4 B at 2.89 Å, where B had 4 As at 2.07 Å, and lies 0.9 Å off the site, and 2 As atoms have moved 0.8 Å away from the defect's site, and two As have formed a bond of 2.70 Å. At a charge of +1, it has 4 As at 2.44 to 2.70 Å and 4 B at 2.87 Å, where B had 4 As at 2.07 Å, and lies 0.9 Å off the site, and 2 As atoms have moved 0.7 Å away from the defect's site, and two As have formed a bond of 2.69 Å.", "These energies put the crystal 23 meV per atom above its competing phases of other formulas, which is within the functional's error, so it is taken as level with them, which narrows the chemical potentials' range or fixes them.", "At a charge of 0 the defect can capture an electron from the conduction-band bottom, which frees 1.01 eV. The atoms then move, by 5.9 amu^½ Å in mass-weighted distance, and give 0.25 eV to phonons, so the emission peaks at 0.76 eV. By the forces that set off that motion, the phonons' mean energy is 33 meV. That makes the band 0.21 eV wide at half its height in the cold, and 0.28 eV at 300 K. The two states' parabolas cross 0.59 eV up, which is the classical barrier to capture without light. Any error in HSE06's gap passes into these energies. Stiff modes rule the phonons' mean energy, and far softer ones the atoms' motion, so that Huang–Rhys factor can't be trusted. In our tests of an earlier version of this method in GaN, emission peaks were 0.15 to 0.9 eV too low, or 4 to 26% of its gap.", "The supercell's shape and volume were held, and the strain around this Ca reaches its images, so the formation energies may be too high or too low.", "The chemical potentials rest on energies at 0 K in r²SCAN, by our DFT code, of the elements, the host and any competing phases, each relaxed within its symmetry and searched for lower magnetic states in small cells. Those phases were picked from lists of known and predicted crystals by earlier calculations and learned potentials' estimates, so one may have been missed. Unmeasured cells that seem to be only the host with a little of the guest weren't counted."], "on HSE06": ["Our DFT code then relaxed the perfect cell and three of the defect's structures in HSE06, on the same lattice. The perfect cell's atoms hardly moved. The valence-band top is the perfect cell's highest level, moved by HSE06's step from its k-point to the true top, and the gap of 1.8 eV is HSE06's by our DFT code.", "At each structure's end our DFT code searched for a lower electronic state, with the net spin free. The atoms were held in that search, so it can miss a state that is lower only once they have moved. For the states that count it found none more than 0.03 eV lower.", "With r²SCAN, VASP also relaxed the states that are stable or nearly so in a larger supercell, of 128 atoms whose images lie 13.5 Å apart, and corrected them likewise. That changed their energies by +0.87 eV at +1, +0.40 eV at 0 and −0.10 eV at −1. In that cell they and the perfect crystal were last relaxed with four k-points in place of one, which by itself changed their energies by up to 0.14 eV. HSE06 wasn't run in that cell, and its energies at those charges are given the same changes. A still larger cell might move a level by up to as much again, either way. Any other charge takes the change of the nearest one that was repeated.", "As the Fermi level rises through the gap, the defect's charge goes from +1 to 0, then −1. (+1/0) lies 0.32 eV above the valence-band top and 1.51 eV below the conduction-band bottom. (0/−1) lies 0.70 eV above the valence-band top and 1.12 eV below the conduction-band bottom.", "Counting from the valence-band top, the study from r²SCAN's energies, in the same gap, has (+1/0) at 0.37 eV; (0/−1) at 0.82 eV.", "At a charge of −1, it has 4 As at 2.45 to 2.68 Å and 2 B at 2.73 to 2.86 Å, where B had 4 As at 2.07 Å, and lies 0.9 Å off the site, and one As atom has moved 1.1 Å away from the defect's site, and two As have formed a bond of 2.60 Å. At a charge of 0, with one unpaired electron and 58% of the atoms' spin on three As and two B, it has 4 As at 2.48 to 2.70 Å and 4 B at 2.89 Å, where B had 4 As at 2.07 Å, and lies 0.9 Å off the site, and 2 As atoms have moved 0.8 Å away from the defect's site, and two As have formed a bond of 2.69 Å. At a charge of +1, it has 4 As at 2.45 to 2.71 Å and 4 B at 2.87 Å, where B had 4 As at 2.07 Å, and lies 0.9 Å off the site, and 2 As atoms have moved 0.7 to 0.8 Å away from the defect's site, and two As have formed a bond of 2.68 Å.", "The defect's own relaxation in HSE06 gained 0.00 eV at +1, 0.00 eV at 0 and 0.01 eV at −1.", "At a charge of 0 the defect can capture an electron from the conduction-band bottom, which frees 1.12 eV. The atoms then move, by 6.1 amu^½ Å in mass-weighted distance, and give 0.27 eV to phonons, so the emission peaks at 0.85 eV. By the forces that set off that motion, the phonons' mean energy is 32 meV. That makes the band 0.22 eV wide at half its height in the cold, and 0.30 eV at 300 K. The two states' parabolas cross 0.66 eV up, which is the classical barrier to capture without light. Any error in HSE06's gap passes into these energies. Stiff modes rule the phonons' mean energy, and far softer ones the atoms' motion, so that Huang–Rhys factor can't be trusted. This hybrid's light, as it's calculated here, wasn't checked against measurement."], "on DD-RSH-CAM": ["Our DFT code then relaxed the perfect cell and three of the defect's structures in DD-RSH-CAM, on the same lattice. The perfect cell's atoms hardly moved. The valence-band top is the perfect cell's highest level, moved by DD-RSH-CAM's step from its k-point to the true top, and the gap of 1.8 eV is DD-RSH-CAM's by our DFT code. DD-RSH-CAM's share of exact exchange falls from 100% at short range to 11% at long range, which is the inverse of the crystal's electronic permittivity, and is half way between at 0.3 Å.", "At each structure's end our DFT code searched for a lower electronic state, with the net spin free. The atoms were held in that search, so it can miss a state that is lower only once they have moved. For the states that count it found none more than 0.03 eV lower.", "With r²SCAN, VASP also relaxed the states that are stable or nearly so in a larger supercell, of 128 atoms whose images lie 13.5 Å apart, and corrected them likewise. That changed their energies by +0.87 eV at +1, +0.40 eV at 0 and −0.10 eV at −1. In that cell they and the perfect crystal were last relaxed with four k-points in place of one, which by itself changed their energies by up to 0.14 eV. DD-RSH-CAM wasn't run in that cell, and its energies at those charges are given the same changes. A still larger cell might move a level by up to as much again, either way. Any other charge takes the change of the nearest one that was repeated.", "As the Fermi level rises through the gap, the defect's charge goes from +1 to 0, then −1. (+1/0) lies 0.33 eV above the valence-band top and 1.47 eV below the conduction-band bottom. (0/−1) lies 0.75 eV above the valence-band top and 1.05 eV below the conduction-band bottom.", "Counting from the valence-band top, the study from r²SCAN's energies, in HSE06's gap of 1.8 eV, has (+1/0) at 0.37 eV; (0/−1) at 0.82 eV. That puts (+1/0) 1.45 eV and (0/−1) 1.01 eV below HSE06's conduction-band bottom.", "At a charge of −1, it has 4 As at 2.46 to 2.68 Å and 2 B at 2.72 to 2.85 Å, where B had 4 As at 2.07 Å, and lies 0.9 Å off the site, and one As atom has moved 1.1 Å away from the defect's site, and two As have formed a bond of 2.59 Å. At a charge of 0, with one unpaired electron and 57% of the atoms' spin on three As and two B, it has 4 As at 2.49 to 2.70 Å and 4 B at 2.88 Å, where B had 4 As at 2.07 Å, and lies 0.9 Å off the site, and 2 As atoms have moved 0.8 Å away from the defect's site, and two As have formed a bond of 2.68 Å. At a charge of +1, it has 4 As at 2.45 to 2.71 Å and 4 B at 2.86 Å, where B had 4 As at 2.07 Å, and lies 1.0 Å off the site, and 2 As atoms have moved 0.8 Å away from the defect's site, and two As have formed a bond of 2.67 Å.", "The defect's own relaxation in DD-RSH-CAM gained 0.01 eV at +1, 0.01 eV at 0 and 0.01 eV at −1.", "At a charge of 0 the defect can capture an electron from the conduction-band bottom, which frees 1.05 eV. The atoms then move, by 6.1 amu^½ Å in mass-weighted distance, and give 0.22 eV to phonons, so the emission peaks at 0.83 eV. By the forces that set off that motion, the phonons' mean energy is 33 meV. That makes the band 0.20 eV wide at half its height in the cold, and 0.27 eV at 300 K. The two states' parabolas cross 0.80 eV up, which is the classical barrier to capture without light. Any error in DD-RSH-CAM's gap passes into these energies. Stiff modes rule the phonons' mean energy, and far softer ones the atoms' motion, so that Huang–Rhys factor can't be trusted. This hybrid's light, as it's calculated here, wasn't checked against measurement."]}, "run_times": ["HSE06 single point, with a search for lower states, in our DFT code, 2 runs (54 atoms): 76 to 97 s each on 8 vCPUs (AMD EPYC, Intel Xeon).", "HSE06 relaxation, with a search for lower states, in our DFT code, 4 runs (54 atoms): 43 to 729 s each on 8 vCPUs (AMD EPYC, Intel Xeon).", "HSE06 band edges of the host in our DFT code (2 atoms): 4 s on 16 vCPUs (AMD EPYC).", "DD-RSH-CAM single point, with a search for lower states, in our DFT code, 2 runs (54 atoms): 39 to 85 s each on 8 vCPUs (AMD EPYC).", "DD-RSH-CAM relaxation, with a search for lower states, in our DFT code, 4 runs (54 atoms): 68 to 948 s each on 8 vCPUs (AMD EPYC, Intel Xeon).", "DD-RSH-CAM band edges of the host in our DFT code (2 atoms): 4 s on 16 vCPUs (AMD EPYC).", "HSE06 single point of a reference in our DFT code, 2 runs (1 to 12 atoms): 12 to 18 s each on 8 vCPUs (AMD EPYC).", "r²SCAN single point, with a search for lower states, in our DFT code, 4 runs (54 atoms): 28 to 186 s each on 8 vCPUs (AMD EPYC, Intel Xeon).", "r²SCAN single point of a reference in our DFT code, 2 runs (1 to 12 atoms): 3 to 5 s each on 8 vCPUs (AMD EPYC, Intel Xeon).", "G₀W₀ of the host in our DFT code (2 atoms): 21 s on 16 vCPUs (Intel Xeon).", "G₀W₀ of a doped supercell in our DFT code, 2 runs (54 atoms): 25 to 27 s each on 16 vCPUs (AMD EPYC)."]}